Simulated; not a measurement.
{"formula": "CoSn2", "space_group": "Cmce", "property": "magnetic ground state among collinear orders", "method": {"name": "r²SCAN", "program": "dft", "known_error": "On metals of V to Ni other than oxides and halides in our tests, it told rightly whether a magnet has a net moment or is an antiferromagnet in 82 of 96, made strong magnets' net moments 14% too large on average, and gave moments to 13 of 22 that have no magnetic order. Its competing phases and elements may have used any of our builds. Put on one zero, their energies agreed within 0.13 meV per atom in nine of ten, but about one magnetic run in fifty ended in another state."}, "notes": ["The moments are spins alone, and a site's is that within a sphere whose radius is about 0.4 of its atom's shortest bond.", "The values with spin–orbit coupling rest on a further run, with no atom moved and the spins started along c. All the others leave it out.", "r²SCAN puts the magnetic metals Cr, Fe and Co too low in energy beside many of their compounds, so one that has been made can seem unstable, most of all where that element is among its competing phases. r²SCAN puts grey tin, the reference for Sn, about 0.1 eV per atom too far below white tin, the metal (against the real difference in Mehl et al., arXiv:2010.07168). So a metal's formation energy can be about 0.1 eV too high for each Sn atom, as our fit to measured intermetallics also finds, with a wide scatter. That changes its energy above the hull only where elemental Sn is a competing phase.", "Plain r²SCAN's moments in the antiferromagnetic metals that we tested were about right where the measured ones are large, but 1 to 2 μB too high where those are about 2 μB or less. Plain r²SCAN also gives moments, small or large, to many metals that have no magnetic order."], "caution": "Some of these results are doubtful; see the notes after them.", "structure": {"cell": {"a": 11.828, "b": 6.179, "c": 6.183}, "sites": [["Co", "8d", 0.1155, 0, 0], ["Sn", "8e", 0.25, 0.2452, 0.25], ["Sn", "8f", 0, 0.1664, 0.6671]], "relaxed_in": "r²SCAN", "starting_structure": "a calculated one from the Open Quantum Materials Database"}, "values": {"magnetic_order": "antiferromagnetic", "kind_of_order_is_decided_in_this_method": false, "net_moment_μB_per_formula_unit": 0.0, "site_moments_μB": {"Co": [0.65, -0.65]}, "with_spin_orbit": {"sizes_of_spin_moments_μB": {"Co": 0.67}}, "without_it_on_the_same_k_points": {"sizes_of_spin_moments_μB": {"Co": 0.67}}, "list_of_orders": [{"order": "the ground state's order (spins opposed in all of the Co–Co pairs at 2.74 Å)", "energy_meV_per_magnetic_atom": -1.1}, {"order": "no moments", "energy_meV_per_magnetic_atom": 0}]}, "ground_state": {"method": "r²SCAN", "program": "dft", "energy_above_hull_meV_per_atom": 70}, "notes_on_the_results": {"notes": ["By their coarse meshes of k-points, the list's energies can be several meV off.", "Another structure of this formula, one built by analogy with a form of IrSn₂, in space group Fm-3m, lies 13 meV per atom below the crystal.", "The magnetic order is undecided, since the lowest states are too close to rank with confidence. The values are for one of them. Spins are opposed in all of the Co–Co pairs at 2.73 Å. The spins form (110) layers 1.3 to 1.5 Å apart, two up and two down. DFT often gives a metal weak moments that the real one lacks, so this one's may not be real.", "This is the lowest state found from 17 collinear starts. The list's distances and energies, per Co, are from rougher runs with fewer k-points, on the structure relaxed from parallel spins. With the two compared states relaxed and with the full k-points, this state lies 2.9 meV per Co below the state without moments."]}}